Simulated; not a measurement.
{"formula": "HfNiCuIn", "space_group": "F-43m", "property": "Bader charges", "method": {"name": "r²SCAN, with Bader's analysis of the density", "program": "our DFT code", "known_error": "In our tests on over 100 crystals, our DFT code's and VASP's mean charges of an element differed by 0.01 e in the median, and by about 0.3 e at most, in perchlorates, where our DFT code's match a calculation with all the electrons."}, "notes": ["A Bader charge is not an oxidation state: in a salt it's usually smaller, and in an alloy it also counts how the atoms share the space.", "Our own script averages the atoms' charges, and gives any maximum of the density on a bond between two like atoms of a non-metal or metalloid to those atoms.", "Electrons between the atoms, as in an electride, count as an atom's unless the density has a maximum there.", "The values leave out spin–orbit coupling."], "structure": {"cell": {"a": 6.284}, "sites": [["Hf", "4a", 0, 0, 0], ["Ni", "4c", 0.25, 0.25, 0.25], ["Cu", "4d", 0.75, 0.75, 0.75], ["In", "4b", 0.5, 0.5, 0.5]], "relaxed_in": "r²SCAN", "starting_structure": "a calculated one from the Alexandria database"}, "values": {"mean_charges_e": {"Hf": 1.5, "Ni": -0.9, "Cu": -0.59, "In": -0.01}, "mean_basin_volumes_Å3": {"Hf": 14.0, "Ni": 15.7, "Cu": 14.7, "In": 17.7}}, "ground_state": {"method": "r²SCAN", "program": "our DFT code", "energy_above_hull_meV_per_atom": 13, "magnetic_order": "none"}, "run_times": {"this_property": ["Our DFT code, r²SCAN single point with Bader charges (4 atoms, 15×15×15 k-mesh): 17 s on 4 vCPUs (AMD EPYC)."]}}